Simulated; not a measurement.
{"formula": "CaAlSi", "space_group": "P-6m2", "property": "electron–phonon coupling and superconductivity", "method": {"name": "Harmonic phonons and their coupling to the electrons by linear response in r²SCAN, without spin–orbit coupling, and then the isotropic Eliashberg equations, with an assumed μ* of 0.13, the conventional value (arXiv:cond-mat/9604124), which we take at the phonons' root mean square energy", "program": "dft", "known_error": "In our tests on 39 superconductors it gave 0.3 to 5.5 times the measured transition temperature, and typically 1.3 times, on 20 its λ was typically 1.5 times the value inferred from experiment, and a few metals that hardly superconduct, or don't, got transitions of up to 12 K."}, "notes": ["The mesh of phonons stands for a supercell 17 Å wide. The electrons' smearing of 0.4 eV, with which the phonons were calculated, can hide a weak charge-density wave. For the sums over the Fermi surface, the phonons and their coupling were interpolated onto a much denser mesh.", "Our own script gets the gap at 0 K, which is Δ and not 2Δ, from the isotropic transition by Mitrović's fit, the coherence length from that gap, and the penetration depth from λ and the plasma energy, as means over directions for a crystal without defects."], "values": {"electron_phonon_coupling_lambda": 0.85, "lambda_by_the_element_that_moves": {"Ca": 0.2, "Al": 0.49, "Si": 0.16}, "three_lowest_branches_share_of_lambda_percent": 81, "most_strongly_coupled_share_of_the_zone_that_gives_half_of_lambda_percent": 27, "superconducting_temperature_K": 5.1, "superconducting_temperature_at_other_mu_star_K": {"0.10": 6.4, "0.16": 4.0}, "superconducting_temperature_anisotropic_K": 5.5, "superconducting_temperature_by_mcmillans_formula_K": 5.5, "superconducting_temperature_by_allen_and_dynes_formula_K": 5.8, "superconducting_gap_meV": 0.81, "gap_spread_percent": 65, "london_penetration_depth_nm": 62, "coherence_length_nm": 99, "sommerfeld_coefficient_with_phonon_enhancement_mJ_per_K2_per_mol_of_formula_units": 4.2, "states_of_both_spins_at_fermi_level_per_eV_per_atom": 0.32, "plasma_energy_eV": 4.3, "root_mean_square_fermi_speed_1e6_m_per_s": 0.71, "coupling_weighted_logarithmic_mean_phonon_energy_meV": 11, "coupling_weighted_root_mean_square_phonon_energy_meV": 16, "lambda_times_mean_square_phonon_energy_meV2": 230, "phonon_energy_below_which_half_of_lambda_lies_meV": 8.4, "highest_phonon_energy_meV": 57}, "structure": {"cell": {"a": 4.193, "c": 4.396}, "sites": [["Ca", "1a", 0, 0, 0], ["Al", "1d", "1/3", "2/3", 0.5], ["Si", "1f", "2/3", "1/3", 0.5]], "relaxed_in": "r²SCAN", "starting_structure": "a calculated one from the Materials Project"}, "measured": ["The measured superconducting critical temperature is 6.5 K, by susceptibility, resistivity and heat capacity, on a single crystal (quoted by Kuroiwa et al., arXiv:0802.2765, 2008)."], "ground_state": {"method": "r²SCAN", "program": "dft", "energy_above_hull_meV_per_atom": 0, "magnetic_order": "none"}, "notes_on_the_results": {"notes": ["The anisotropic transition temperature is from equations that let the gap vary over the Fermi surface, and follow the density of states away from the Fermi level. At a quarter of that temperature, the middle 90% of the states at the Fermi level have gaps of 0.62 to 1.15 meV, a spread of 65% of their mean.", "With an eighth of the points on the mesh for the Fermi surface, λ comes out within 1%, and the transition within 0.1 K. The full mesh's density of states is within 3% of the converged one. There were 2 runs, in which the phonons' mesh, the k-points and the Fermi surface's mesh stood for supercells of the following widths. At 13, 38 and 101 Å, the softest phonons depended much on their interpolation, and λ was 0.86. The run at 17, 34 and 109 Å gave this result. Since another run had very soft or imaginary phonons, the crystal may be nearly unstable, and the result is rougher than usual."]}, "run_times": {"this_property": ["r²SCAN single point (3 atoms, 6×6×6 k-mesh): 4 s on 4 vCPUs (AMD EPYC).", "r²SCAN relaxation (3 atoms, 9×9×9 k-mesh, 4 steps): 8 s on 4 vCPUs (AMD EPYC).", "r²SCAN relaxation (3 atoms, 3,840 k-points, 4 steps): 8 s on 16 vCPUs (AMD EPYC).", "r²SCAN DFPT electron–phonon coupling with its ground state, Boltzmann resistivity and Eliashberg equations, 2 runs (3 atoms): 4.7 min (9×9×9 k-mesh, 3×3×3 q-mesh, 24×24×24 fine k- and q-mesh) and 7.3 min (8×8×8 k-mesh, 4×4×4 q-mesh, 26×26×26 fine k- and q-mesh) on 16 vCPUs.", "Together these used 3.2 vCPU-hours."]}}